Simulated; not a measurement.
{"formula": "ZnSnSb2", "space_group": "I-42d", "property": "relaxed structure and ground state", "method": {"name": "r²SCAN+D4", "program": "dft", "in_general": "The crystal is relaxed with density functional theory in a plane-wave PAW code, using r²SCAN+D4, with spin. That is r²SCAN, a meta-GGA functional, with the D4 correction for dispersion forces. DFT starts from a learned potential's guess (PET-MAD or PET-OMat) where that lies near the starting structure, and from the starting structure too where the guess goes far. A few collinear magnetic orders are tried wherever a moment survives, and the relaxation keeps the starting symmetry unless such an order lowers it. All this is at 0 K, for perfectly ordered crystals, without zero-point energy, spin–orbit coupling or a Hubbard U. D4 adds an attraction between pairs of atoms, whose strength goes by their elements, their numbers of neighbours and their estimated charges, and a term for triples. For many elements the pairs' strength can change abruptly with the number of neighbours, which put steps of up to 40 meV per atom in the energies of their measured crystals as we scaled the cells. Such steps turned up with Be, Na, Mg, K, Ca, Cr, Mn, Fe, Co, Ni, Rb, Sr, Tc, Ru, Pd, In, Sn, Cs, Ba, Eu, Re, Os, Tl and Pb, though seldom with some of them. Smaller ones, of up to about 7 meV per atom, also turned up with some of the other elements, most often Mo and W."}, "notes": ["The dispersion term of r²SCAN+D4 can change abruptly with an atom's number of neighbours. As we scaled measured crystals' cells, this put steps of up to 7 meV per atom in the energies of some with Sn. We didn't check this crystal or its elements' references for such a step. One could make its cell and energy wrong."], "values": {"volume_Å3_per_atom": 31.16, "density_g_per_cm3": 5.7, "formation_energy_eV_per_atom": -0.094, "band_gap_eV": 0.24, "least_direct_gap_eV": 0.24, "magnetic_order": "none"}, "structure": {"cell": {"a": 6.286, "c": 12.616}, "sites": [["Zn", "4a", 0, 0, 0], ["Sn", "4b", 0, 0, 0.5], ["Sb", "8d", 0.2236, 0.25, 0.125]], "relaxed_in": "r²SCAN+D4", "starting_structure": "a calculated one from the Materials Project", "before_relaxation": {"space_group": "I-42d", "cell": {"a": 6.312, "c": 12.686}, "sites": [["Zn", "4a", 0, 0, 0], ["Sn", "4b", 0, 0, 0.5], ["Sb", "8d", 0.2242, 0.25, 0.125]]}}, "notes_on_the_results": {"notes": ["Relaxed ZnSnSb₂: space group I-42d, 8 atoms in the primitive cell, 31.16 Å³ per atom, 5.70 g/cm³", "Neighbours: Zn has 4 Sb at 2.63 Å [tetrahedron]. Sn has 4 Sb at 2.82 Å [tetrahedron]. Sb has 2 Zn at 2.63 Å and 2 Sn at 2.82 Å.", "Formation energy: −0.094 eV per atom, from hcp Zn (space group P6_3/mmc), grey Sn (space group Fd-3m) and rhombohedral Sb (space group R-3m).", "Magnetism: no moments survive from a start with parallel spins.", "Band gap (r²SCAN+D4): 0.24 eV, direct, at Γ."]}, "run_times": {"this_calculation": ["r²SCAN+D4 single point, 5 runs (8 atoms): from 6 s (75 k-points, light settings) to 26 s (6×6×6 k-mesh) on 4 vCPUs, summing to 81 s.", "r²SCAN+D4 relaxation (8 atoms, 75 k-points, 5 steps): 86 s on 4 vCPUs (Intel Xeon).", "r²SCAN+D4 single point with band energies, 4 runs (8 atoms, 5×5×5 k-mesh): from 10 s (bands at 11 k-points) to 21 s (bands at 61 k-points) on 4 vCPUs (AMD EPYC), summing to 54 s.", "Together these used 15 vCPU-minutes."]}}